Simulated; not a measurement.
{"material": "amorphous SiO₂/largely crystalline HfO₂ with an oxide layer of 75% Th and 25% Mo", "family": "dipole layers between amorphous silica and largely crystalline hafnia", "design": {"dopant": "Mo", "codopant": "Th", "share": 75}, "added_cations_1e14_per_cm2": {"Mo": 1.81, "Th": 5.44}, "method": "Learned potentials made this structure. NEP89 quenched the two films, and PET-MAD relaxed them, and then, with every mass set to 25 u, melted the middle of the stack at 5000 K, held it at 3200 K for 4.5 ps, cooled it to 1400 K in 9 ps and then to 100 K, and relaxed it. r²SCAN at 500 eV (PAW, Γ point, dipole correction) then relaxed it for up to 12 steps, towards 0.12 eV/Å. Atoms tagged 0 stayed where the potentials put them, and those tagged 2 moved as one body. The undoped stacks' and crystalline oxides' values were calculated beforehand in the DFT code, with the same PAW files. A threshold shift is the vacuum step of a blank, which is the same stack with a layer of HfO₂, less this stack's.", "check_against_measurements": "This method missed its check: for six elements, differences between mean shifts were 0.32 V off, where 0.25 was allowed and predicting no change gives 0.44. That supports a large change's direction, and not its size. The other quantities are unchecked. No measured shift was compared for Mo. No measured shift was compared for Th.", "limits": "There is no silicon channel, gate metal or fixed charge, and the layer was put at the interface by hand. The potentials have no explicit long-range electrostatics. PET-MAD's energies favour large dipoles more than r²SCAN's do, so it probably exaggerates differences between layers. The slab's free faces can set its gap. The melt's height is fixed by an assumed volume for each oxide, which the added thickness mostly repeats.", "note": "This is one small glass. Its step scatters from glass to glass by 0.6 to 1.2 V, depending on the layer, so only the mean of many is a prediction. A state's shares are as the DFT code divides it among the atoms, and another division would give other shares.", "zero_of_the_shifts": "The blank only adds HfO₂ to HfO₂, which should shift nothing, yet its vacuum step lies 0.26 ± 0.05 V from that of the stack with no layer, for an unknown cause. So the zero of these shifts is unsure by about that much, and those from the blank were mostly more negative than the measured ones.", "threshold_shift_of_all_cells_V": {"mean": -0.302, "standard_error": 0.068, "cells": 125, "mean_from_the_stack_with_no_layer": -0.033}, "r2SCAN": {"vacuum_step_hafnia_less_silica_eV": -0.292, "slab_gap_eV": 2.301, "highest_filled_state_shares": {"O": 0.96, "Si": 0.0, "Hf": 0.04, "Th": 0.0, "Mo": 0.0}, "lowest_empty_state_shares": {"O": 0.38, "Si": 0.01, "Hf": 0.0, "Th": 0.05, "Mo": 0.56}, "threshold_shift_V": -1.06, "largest_force_left_eV_per_angstrom": 0.446, "dopants": {"Mo": {"effective_coordination_number": 3.99, "oxygen_bond_angstrom": 1.789, "share_of_its_oxygens_on_Si": 0.12, "share_of_its_oxygens_on_Hf": 0.38}, "Th": {"effective_coordination_number": 5.17, "oxygen_bond_angstrom": 2.322, "share_of_its_oxygens_on_Si": 0.35, "share_of_its_oxygens_on_Hf": 0.61}}, "Si_O_Si_bridges": 42, "oxygens_on_one_Si": 12, "O_O_bonds": 0}, "structure_from_the_learned_potentials": {"cell_angstrom": [10.5, 10.5, 30.0], "elements": "O O O O Si O O Si O Si O Si O O O O O Si Si O O Si Si Si O Si O O O Si O O O Si Si O O O Si O Si O O Si O Si O O Si O O O O O Si O O O O O O Si O Si Si O O O Si O O Si O O Hf O O O O O Hf O Hf Hf O O O Hf Hf O Hf Hf O O Hf Hf O O O O O O O O O Hf O O Hf Hf O O O O O O O Hf O O O Hf Hf Hf O Hf Hf O O O Hf O O O Hf O O O Hf O Hf O Hf O O O O O Th O O O O O O Th Th Th O O O O O Th Th O Mo Mo O O", "tags": "11101010110011101010101001111111010100000111000000000001100111001111000111221212221211212222211111112212122121221211212111211122221221122111212211111111111111111111111111", "positions_angstrom": [[1.543, 5.545, 11.588], [7.807, 8.217, 9.788], [6.189, 3.765, 10.291], [5.884, 2.443, 5.559], [8.881, 3.289, 12.587], [0.564, 1.267, 5.474], [3.083, 2.956, 13.624], [8.22, 1.629, 8.359], [8.672, 5.864, 9.342], [4.001, 6.55, 9.139], [4.979, 0.571, 7.324], [3.121, 4.092, 7.741], [7.51, 2.436, 12.291], [0.519, 7.251, 9.719], [9.652, 6.736, 11.717], [8.508, 2.124, 5.319], [6.908, 5.725, 16.838], [9.2, 8.319, 5.936], [1.615, 8.222, 9.049], [8.0, 7.351, 5.33], [5.721, 0.886, 10.125], [5.835, 0.018, 8.577], [8.662, 5.662, 10.928], [1.862, 1.843, 8.836], [3.276, 1.653, 5.69], [5.083, 9.9, 10.877], [7.996, 1.986, 9.911], [3.28, 5.033, 9.09], [9.196, 4.211, 11.272], [0.75, 6.908, 11.307], [2.994, 1.94, 16.995], [2.956, 7.574, 9.768], [7.012, 6.582, 7.607], [5.8, 5.176, 10.995], [3.934, 6.487, 6.228], [1.606, 9.657, 9.798], [9.583, 1.3, 7.555], [5.411, 6.386, 5.534], [4.66, 1.943, 6.508], [0.157, 7.94, 5.287], [6.974, 6.236, 6.006], [9.556, 0.009, 11.046], [3.08, 2.152, 9.864], [1.516, 2.154, 17.703], [1.915, 0.639, 7.744], [9.534, 1.0, 5.952], [1.792, 3.168, 7.873], [2.84, 7.321, 5.369], [8.152, 7.243, 8.567], [7.395, 0.229, 8.171], [2.162, 9.77, 5.483], [4.149, 7.168, 7.67], [7.429, 4.682, 5.687], [3.195, 5.057, 6.453], [1.643, 8.293, 5.866], [3.619, 9.807, 11.504], [6.132, 9.423, 11.925], [9.048, 9.944, 5.685], [7.467, 2.858, 7.601], [7.164, 5.828, 11.687], [10.194, 2.304, 12.453], [6.644, 2.294, 10.888], [4.41, 3.12, 7.598], [1.981, 0.748, 6.099], [0.082, 1.179, 11.329], [0.597, 1.911, 9.921], [5.141, 9.271, 9.327], [1.437, 0.521, 12.011], [7.337, 3.072, 5.992], [9.196, 7.953, 7.539], [1.437, 8.235, 7.463], [2.016, 9.651, 11.388], [2.182, 9.754, 19.237], [4.948, 1.12, 14.677], [2.25, 0.458, 24.285], [0.498, 6.857, 24.71], [8.348, 10.252, 13.696], [2.254, 9.705, 22.701], [9.547, 4.897, 18.958], [5.751, 9.712, 22.698], [9.249, 0.459, 24.284], [5.751, 7.185, 22.899], [3.762, 0.311, 18.361], [5.75, 0.462, 24.282], [5.784, 7.096, 19.584], [8.599, 4.218, 13.87], [5.75, 1.935, 22.892], [8.255, 9.42, 15.427], [7.502, 8.299, 23.181], [7.501, 4.416, 24.655], [5.75, 5.711, 24.286], [0.502, 3.044, 23.183], [4.002, 4.416, 24.658], [3.677, 5.755, 20.792], [5.742, 9.17, 20.327], [0.759, 8.984, 17.658], [0.546, 3.141, 21.094], [7.344, 2.96, 21.069], [4.405, 0.452, 20.242], [2.867, 4.515, 18.484], [0.5, 4.414, 24.655], [9.251, 7.18, 22.889], [5.208, 1.892, 18.241], [7.504, 6.859, 24.708], [2.091, 2.113, 19.332], [7.501, 3.049, 23.181], [2.25, 7.177, 22.895], [10.214, 7.209, 18.028], [3.999, 8.297, 23.185], [0.852, 5.465, 18.057], [7.501, 9.666, 24.656], [0.499, 9.664, 24.652], [9.356, 1.771, 19.604], [2.251, 1.927, 22.894], [5.696, 4.13, 19.277], [2.165, 7.293, 18.347], [3.998, 6.857, 24.714], [5.771, 5.476, 20.737], [9.252, 1.93, 22.894], [0.638, 8.187, 21.04], [4.085, 3.065, 21.101], [6.194, 7.54, 17.578], [4.0, 3.048, 23.183], [8.346, 0.206, 18.589], [7.457, 8.412, 21.133], [2.418, 4.095, 20.492], [2.25, 5.708, 24.287], [5.75, 4.463, 22.7], [4.0, 1.607, 24.709], [4.002, 9.666, 24.658], [2.405, 7.41, 20.322], [7.499, 1.609, 24.707], [9.248, 9.708, 22.698], [6.894, 0.416, 19.934], [5.683, 2.094, 20.214], [9.251, 4.457, 22.697], [0.5, 1.606, 24.713], [9.937, 9.608, 19.241], [9.141, 3.725, 20.453], [1.148, 5.686, 20.138], [9.25, 5.71, 24.281], [7.802, 5.546, 20.768], [0.501, 8.294, 23.18], [2.253, 4.456, 22.702], [5.358, 6.327, 9.939], [7.662, 8.623, 18.48], [5.16, 2.218, 12.029], [7.841, 0.383, 16.742], [4.612, 3.897, 17.345], [1.639, 6.086, 16.093], [3.551, 7.312, 14.483], [5.501, 3.852, 14.907], [8.4, 7.555, 14.01], [0.699, 0.744, 17.709], [4.405, 6.462, 16.926], [8.31, 8.937, 11.986], [0.757, 0.579, 20.41], [7.26, 5.912, 14.69], [0.738, 3.503, 17.364], [6.636, 8.175, 15.753], [4.994, 9.257, 18.255], [1.337, 8.283, 12.014], [4.552, 4.897, 11.979], [2.733, 3.692, 11.455], [9.092, 7.29, 20.009], [2.511, 9.0, 16.438], [4.822, 2.552, 13.81], [2.979, 7.265, 16.081], [4.015, 8.392, 21.094], [10.051, 9.118, 16.134]]}, "structure_after_r2SCAN": {"cell_angstrom": [10.5, 10.5, 30.0], "elements": "O O O O Si O O Si O Si O Si O O O O O Si Si O O Si Si Si O Si O O O Si O O O Si Si O O O Si O Si O O Si O Si O O Si O O O O O Si O O O O O O Si O Si Si O O O Si O O Si O O Hf O O O O O Hf O Hf Hf O O O Hf Hf O Hf Hf O O Hf Hf O O O O O O O O O Hf O O Hf Hf O O O O O O O Hf O O O Hf Hf Hf O Hf Hf O O O Hf O O O Hf O O O Hf O Hf O Hf O O O O O Th O O O O O O Th Th Th O O O O O Th Th O Mo Mo O O", "tags": "11101010110011101010101001111111010100000111000000000001100111001111000111221212221211212222211111112212122121221211212111211122221221122111212211111111111111111111111111", "positions_angstrom": [[1.668, 5.432, 11.591], [7.808, 8.18, 9.802], [6.223, 3.771, 10.207], [5.884, 2.443, 5.559], [8.888, 3.173, 12.51], [0.564, 1.267, 5.474], [3.432, 2.748, 13.708], [8.22, 1.629, 8.359], [8.714, 5.847, 9.294], [4.043, 6.528, 9.136], [4.979, 0.571, 7.324], [3.121, 4.092, 7.741], [7.42, 2.394, 12.294], [0.623, 7.111, 9.688], [9.757, 6.6, 11.672], [8.508, 2.124, 5.319], [7.636, 5.235, 16.713], [9.2, 8.319, 5.936], [1.656, 8.162, 9.043], [8.0, 7.351, 5.33], [5.706, 0.874, 10.068], [5.835, 0.018, 8.577], [8.74, 5.576, 10.871], [1.862, 1.843, 8.836], [3.276, 1.653, 5.69], [5.126, 9.87, 10.862], [7.985, 1.958, 9.918], [3.334, 5.02, 9.084], [9.183, 4.081, 11.175], [0.856, 6.779, 11.282], [3.716, 1.111, 17.067], [3.019, 7.562, 9.774], [7.012, 6.582, 7.607], [5.881, 5.171, 10.954], [3.934, 6.487, 6.228], [1.614, 9.587, 9.797], [9.583, 1.3, 7.555], [5.411, 6.386, 5.534], [4.66, 1.943, 6.508], [0.157, 7.94, 5.287], [6.974, 6.236, 6.006], [9.583, -0.119, 10.999], [3.079, 2.142, 9.864], [2.189, 1.177, 17.712], [1.915, 0.639, 7.744], [9.534, 1.0, 5.952], [1.792, 3.168, 7.873], [2.84, 7.321, 5.369], [8.152, 7.243, 8.567], [7.395, 0.229, 8.171], [2.162, 9.77, 5.483], [4.149, 7.168, 7.67], [7.429, 4.682, 5.687], [3.195, 5.057, 6.453], [1.643, 8.293, 5.866], [3.662, 9.752, 11.485], [6.211, 9.504, 11.919], [9.048, 9.944, 5.685], [7.467, 2.858, 7.601], [7.259, 5.779, 11.632], [10.143, 2.148, 12.402], [6.595, 2.283, 10.827], [4.41, 3.12, 7.598], [1.981, 0.748, 6.099], [0.101, 1.056, 11.281], [0.593, 1.82, 9.896], [5.183, 9.241, 9.314], [1.457, 0.428, 11.996], [7.337, 3.072, 5.992], [9.196, 7.953, 7.539], [1.437, 8.235, 7.463], [2.058, 9.566, 11.376], [2.834, 8.716, 19.307], [5.212, 0.661, 14.362], [2.947, -0.462, 24.341], [1.194, 5.937, 24.765], [8.687, 9.985, 13.846], [2.95, 8.785, 22.756], [10.252, 3.966, 19.024], [6.448, 8.792, 22.753], [9.946, -0.46, 24.339], [6.447, 6.266, 22.954], [4.378, -0.51, 18.59], [6.447, -0.458, 24.337], [6.518, 6.247, 19.692], [8.711, 4.086, 13.796], [6.447, 1.016, 22.947], [8.66, 8.894, 15.454], [8.198, 7.379, 23.237], [8.198, 3.497, 24.71], [6.447, 4.792, 24.342], [1.199, 2.125, 23.239], [4.698, 3.496, 24.713], [4.353, 4.911, 20.804], [6.427, 8.31, 20.472], [1.309, 8.126, 17.492], [1.26, 2.274, 21.144], [8.065, 2.039, 21.133], [5.058, -0.41, 20.437], [3.47, 3.536, 18.587], [1.197, 3.495, 24.71], [9.948, 6.26, 22.944], [5.85, 0.993, 18.405], [8.2, 5.939, 24.764], [2.716, 0.968, 19.344], [8.198, 2.129, 23.236], [2.947, 6.258, 22.95], [10.898, 6.29, 18.005], [4.696, 7.377, 23.24], [1.515, 4.512, 18.085], [8.198, 8.747, 24.712], [1.196, 8.744, 24.707], [10.096, 0.803, 19.705], [2.947, 1.008, 22.949], [6.378, 3.264, 19.364], [2.878, 6.316, 18.272], [4.695, 5.938, 24.769], [6.466, 4.622, 20.812], [9.948, 1.011, 22.949], [1.323, 7.367, 21.083], [4.729, 2.193, 21.155], [6.824, 6.799, 17.709], [4.697, 2.128, 23.238], [8.983, -0.669, 18.701], [8.179, 7.516, 21.201], [3.09, 3.281, 20.599], [2.947, 4.788, 24.342], [6.447, 3.544, 22.755], [4.696, 0.688, 24.765], [4.698, 8.746, 24.714], [3.088, 6.591, 20.264], [8.196, 0.689, 24.762], [9.945, 8.788, 22.754], [7.553, -0.457, 20.062], [6.364, 1.23, 20.347], [9.948, 3.538, 22.752], [1.197, 0.686, 24.768], [10.638, 8.718, 19.21], [9.857, 2.788, 20.515], [1.813, 4.879, 20.167], [9.947, 4.791, 24.336], [8.502, 4.632, 20.81], [1.198, 7.374, 23.236], [2.949, 3.537, 22.757], [5.407, 6.331, 9.929], [8.332, 7.809, 18.59], [5.118, 2.203, 11.855], [8.397, -0.257, 16.926], [5.243, 2.952, 17.445], [2.466, 4.912, 16.098], [4.642, 6.176, 14.766], [5.924, 3.312, 14.962], [8.418, 7.36, 13.868], [1.513, -0.27, 17.457], [5.094, 5.517, 17.23], [8.361, 8.835, 12.032], [1.42, -0.532, 20.573], [7.277, 5.662, 14.625], [1.383, 2.522, 17.447], [6.996, 7.73, 15.948], [5.583, 8.412, 18.444], [1.418, 8.172, 11.99], [4.698, 4.888, 11.999], [2.944, 3.579, 11.578], [9.77, 6.37, 20.016], [2.984, 7.864, 16.247], [5.142, 2.227, 13.743], [3.691, 6.195, 16.24], [4.684, 7.496, 21.158], [10.42, 8.302, 16.142]]}, "run_times": ["melt and quench of 2 cells with the learned potential PET-MAD, 64 runs (170 atoms): 2,316 to 6,025 s each on 4 vCPUs (AMD EPYC, Intel Xeon).", "r²SCAN relaxation, 127 runs (170 atoms): 137 to 1,621 s each on 16 vCPUs (AMD EPYC, Intel Xeon).", "HSE06 single point, 4 runs (170 atoms): 528 to 2,302 s each on 16 vCPUs (AMD EPYC, Intel Xeon)."]}